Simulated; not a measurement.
{"formula": "Ba2YSn2F11", "space_group": "P3_2", "property": "relaxed structure and formation energy", "method": {"name": "r²SCAN", "program": "dft", "known_error": "On oxides and halides in our tests, it missed measured formation enthalpies by 0.07 eV per atom and volumes by 1% on average. Its competing phases and elements may have used any of our builds. Put on one zero, their energies agreed within 0.13 meV per atom in nine of ten, but about one magnetic run in fifty ended in another state."}, "notes": ["The values with spin–orbit coupling rest on a further run, with no atom moved. All the others leave it out.", "The hull is built from a list of measured and predicted phases of these elements, in the same method. Most of those were relaxed by a learned potential and then loosely by DFT, which in a few left the potential's cell as it was.", "In our tests the cohesive energies of 22 transition metals missed by 0.4 eV per atom on average, and a compound carries its elements' errors in proportion.", "A label such as Ba1 counts that element's sites, in the structure's order.", "The gap of a halide in r²SCAN is typically 25 to 35% too narrow, by our tests."], "caution": "Some of these results are doubtful; see the notes after them.", "structure": {"cell": {"a": 8.08, "c": 14.488}, "sites": [["Ba", "3a", -0.0069, 0.1502, 0], ["Ba", "3a", 0.4513, 0.1255, 0.7997], ["Y", "3a", 0.1567, 0.4746, 0.2154], ["Sn", "3a", 0.1176, 0.3984, 0.7234], ["Sn", "3a", 0.4394, 0.3495, 0.548], ["F", "3a", 0.0933, 0.6937, 0.4452], ["F", "3a", 0.1847, 0.0266, 0.5204], ["F", "3a", 0.0052, 0.8437, 0.0734], ["F", "3a", 0.1943, 0.838, 0.6847], ["F", "3a", 0.1737, 0.7477, 0.2358], ["F", "3a", 0.1874, 0.5374, 0.5856], ["F", "3a", 0.0969, 0.565, 0.0736], ["F", "3a", 0.2635, 0.0715, 0.9563], ["F", "3a", 0.5204, 0.1501, 0.6032], ["F", "3a", 0.5139, 0.2669, 0.4271], ["F", "3a", 0.4687, 0.2116, 0.2252]], "relaxed_in": "r²SCAN", "before_relaxation": {"source": "a calculated one from the Materials Project", "space_group": "P3_2", "cell": {"a": 8.143, "c": 14.611}, "sites": [["Ba", "3a", 0.0169, 0.1552, 0], ["Ba", "3a", 0.4527, 0.1841, 0.8238], ["Y", "3a", 0.1897, 0.4788, 0.2234], ["Sn", "3a", 0.0812, 0.4352, 0.7361], ["Sn", "3a", 0.3553, 0.3, 0.5618], ["F", "3a", 0.0371, 0.7639, 0.4886], ["F", "3a", 0.0397, 0.1015, 0.5193], ["F", "3a", 0.0422, 0.7874, 0.0376], ["F", "3a", 0.0834, 0.7204, 0.6774], ["F", "3a", 0.129, 0.7165, 0.2233], ["F", "3a", 0.1635, 0.4961, 0.583], ["F", "3a", 0.2859, 0.6051, 0.0772], ["F", "3a", 0.3637, 0.1625, 0.9951], ["F", "3a", 0.3779, 0.0709, 0.6439], ["F", "3a", 0.4192, 0.0882, 0.4676], ["F", "3a", 0.5416, 0.2156, 0.2582]]}}, "values": {"formation_energy_eV_per_atom": -3.552, "energy_above_hull_meV_per_atom": 74, "cohesive_energy_eV_per_atom": 5.08, "band_gap_eV": 3.98, "gap_is_direct": false, "least_direct_gap_eV": 4.03, "density_g_per_cm3": 4.93, "volume_Å3_per_atom": 17.07, "magnetic_order": "none", "formation_energy_with_spin_orbit_eV_per_atom": -3.548, "band_gap_with_spin_orbit_eV": 3.96, "least_direct_gap_with_spin_orbit_eV": 4.0, "dimensions_of_bonding": 3, "is_polar": true, "nearest_neighbours_Å": {"Sn–F": 2.07, "Y–F": 2.16, "Ba–F": 2.58}, "neighbours": {"Ba1": "10 F at 2.58 to 3.20 Å", "Ba2": "9 F at 2.61 to 3.17 Å [1 more F at 3.46 Å]", "Y": "7 F at 2.16 to 2.32 Å", "Sn1": "5 F (4 at 2.10 to 2.24 and 1 at 2.78 Å) [3 more F at 3.33 to 3.40 Å]", "Sn2": "4 F at 2.07 to 2.42 Å [SnF₄, all to one side, with angles of 71 to 145°]", "F1 and F4": "1 Y at 2.19 to 2.20 Å and 2 Ba at 2.61 to 2.83 Å", "F2": "1 Y at 2.26 Å, 1 Sn at 2.42 Å and 2 Ba at 2.72 and 3.16 Å", "F3, F8, F10 and F11": "1 Sn at 2.07 to 2.16 Å and 2 Ba at 2.64 to 2.92 Å", "F5": "1 Y at 2.16 Å, 1 Ba at 2.58 Å and 1 Sn at 2.78 Å", "F6": "1 Y at 2.21 Å, 1 Sn at 2.22 Å and 1 Ba at 2.82 Å", "F7": "1 Sn at 2.24 Å, 1 Y at 2.31 Å and 1 Ba at 3.20 Å", "F9": "1 Sn at 2.17 Å, 1 Y at 2.32 Å and 2 Ba at 2.89 and 3.17 Å"}, "shortest_distances_of_other_pairs_Å": {"Sn–Sn": 3.46, "Y–Sn": 3.7, "Ba–Sn": 3.8, "Ba–Y": 3.86}, "lowest_mixture_of_other_formulas": [{"formula": "BaSnF4", "space_group": "P4/nmm", "share_of_atoms": 0.562, "formation_energy_eV_per_atom": -3.338, "structure_is_from": "the Materials Project"}, {"formula": "BaY2F8", "space_group": "C2/m", "share_of_atoms": 0.344, "formation_energy_eV_per_atom": -4.432, "structure_is_from": "the Materials Project"}, {"formula": "SnF2", "space_group": "Pbcn", "share_of_atoms": 0.094, "formation_energy_eV_per_atom": -2.406, "structure_is_from": "our own calculations"}], "energy_above_that_mixture_meV_per_atom": 74}, "notes_on_the_results": {"notes": ["DFT reaches this structure both by itself and after a learned potential has taken the relaxation's first steps. No distortion of lower symmetry was looked for, except any that an order of spins or orbitals brings, so the crystal may be unstable against one.", "The crystal's relaxation moved far from the starting structure.", "Through its 10 F, Ba1 shares a face with 1 Y, edges with 1 Ba, 1 Y and 2 Sn, and corners with 6 Ba, 1 Y and 4 Sn. Through its 9 F, Ba2 shares a face with 1 Sn, edges with 1 Ba, 2 Y and 1 Sn, and corners with 6 Ba, 1 Y and 2 Sn. Through its 7 F, Y shares a face with 1 Ba, edges with 3 Ba and 2 Sn, and corners with 2 Ba and 1 Sn. Through its 5 F, Sn1 shares edges with 2 Ba and 1 Y, and corners with 3 Ba and 1 Y. Through its 4 F, Sn2 shares a face with 1 Ba, edges with 1 Ba and 1 Y, and corners with 3 Ba.", "The formation energy is relative to bcc Ba, hcp Y (ferromagnetic in r²SCAN, unlike the real metal; the moments lower that metal by about 40 meV per Y atom), grey Sn and F₂ molecules.", "The SnF₂ in the mixture lies 4 meV per atom below a measured form, which is in space group C2/c (COD 1523455).", "No moments survive from a start with parallel spins.", "The band gap is indirect, from Γ to a point near k = (0.34, 0.3, 0.13). The least direct gap lies at a point near k = (0.35, 0.3, 0.1). Here k is in the reciprocal axes of the conventional cell."]}, "run_times": {"relaxation_and_ground_state": ["The learned potential PET-MAD, first guess at the structure, which DFT may not use (48 atoms): 25 s on 4 vCPUs (AMD EPYC).", "r²SCAN single point, 3 runs (48 atoms): from 31 s (75 k-points) to 56 s (18 k-points, spin-polarised) on 16 vCPUs (Intel Xeon), summing to 2.2 min.", "r²SCAN single point (48 atoms, 9 k-points): 18 s on 4 vCPUs (AMD EPYC).", "r²SCAN relaxation, 2 runs (48 atoms): 22 s (18 k-points, 7 steps) and 33 s (9 k-points, 13 steps) on 16 vCPUs.", "r²SCAN single point with band energies, 3 runs (48 atoms, 18 k-points): from 28 s (bands at 26 k-points) to 84 s (bands at 41 k-points) on 16 vCPUs, summing to 2.9 min.", "r²SCAN+SOC single point with band energies (48 atoms, 9 k-points, bands at 11 k-points): 1.7 min on 16 vCPUs (Intel Xeon).", "Together these used 2.1 vCPU-hours."]}}